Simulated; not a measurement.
{"formula": "C13H16ClN3O2S", "space_group": "P-1", "property": "spin–orbit splittings at the band edges", "method": {"name": "r²SCAN with spin–orbit coupling", "program": "dft", "known_error": "In our tests on 11 semiconductors with no atom heavier than tellurium, r²SCAN's split-off energies were typically 5% under the measured ones (in Carrier and Wei, arXiv:cond-mat/0403409), while its gaps are usually too narrow, and its spin splittings have had only one test against measurement (Sakano et al., arXiv:1205.3005)."}, "notes": ["The bands, and so the gap, were made self-consistent with spin–orbit coupling, with no atom moved.", "The crystal has an inversion, which with time reversal keeps every level twofold, so no band's spins are split.", "Coordinates of k are in the reciprocal axes of the conventional cell.", "The remaining notes are on the crystal's structure and ground state.", "In a crystal of molecules, the gap in r²SCAN+rVV10 was typically 35 to 45% narrower than by G₀W₀ in our tests."], "structure": {"cell": {"a": 4.781, "b": 9.366, "c": 15.768, "alpha": 79.22, "beta": 85.88, "gamma": 84.5}, "sites": [["C", "2i", 0.0628, 0.0245, 0.1717], ["C", "2i", 0.0728, 0.8733, 0.7015], ["C", "2i", 0.1042, 0.0308, 0.2571], ["C", "2i", 0.1256, 0.3058, 0.7198], ["C", "2i", 0.1537, 0.8907, 0.8726], ["C", "2i", 0.2257, 0.4545, 0.6965], ["C", "2i", 0.3243, 0.3367, 0.9774], ["C", "2i", 0.2877, 0.785, 0.7452], ["C", "2i", 0.304, 0.6354, 0.5684], ["C", "2i", 0.3284, 0.7964, 0.8304], ["C", "2i", 0.3802, 0.5205, 0.7435], ["C", "2i", 0.4673, 0.4602, 0.8321], ["C", "2i", 0.4734, 0.6702, 0.7059], ["H", "2i", 0.042, 0.8702, 0.6344], ["H", "2i", 0.0437, 0.4726, 0.5791], ["H", "2i", 0.0678, 0.411, 0.8705], ["H", "2i", 0.1042, 0.6878, 0.2729], ["H", "2i", 0.19, 0.3939, 0.0215], ["H", "2i", 0.0771, 0.1301, 0.5202], ["H", "2i", 0.1908, 0.2457, 0.6676], ["H", "2i", 0.2095, 0.246, 0.7796], ["H", "2i", 0.1861, 0.9001, 0.9385], ["H", "2i", 0.2717, 0.9621, 0.291], ["H", "2i", 0.3931, 0.0942, 0.5378], ["H", "2i", 0.2854, 0.2211, 0.9921], ["H", "2i", 0.3103, 0.3265, 0.2764], ["H", "2i", 0.5432, 0.348, 0.9876], ["H", "2i", 0.4131, 0.223, 0.4226], ["H", "2i", 0.501, 0.7309, 0.8634], ["O", "2i", 0.2507, 0.0799, 0.5001], ["O", "2i", 0.2918, 0.5257, 0.1474], ["N", "2i", 0.1597, 0.5255, 0.6136], ["N", "2i", 0.2707, 0.3982, 0.8883], ["N", "2i", 0.4742, 0.6953, 0.612], ["S", "2i", 0.2708, 0.6888, 0.4602], ["Cl", "2i", 0.2818, 0.9064, 0.1184]], "relaxed_in": "r²SCAN+rVV10", "starting_structure": "a measured one from the Crystallography Open Database"}, "values": {"r²SCAN_gap_without_the_coupling_eV": 3.33, "r²SCAN_gap_with_the_coupling_eV": 3.33, "valence_top_at": "zone-boundary point k = (0.5, 0, 0)", "conduction_bottom_at": "near k = (0, 0.33, 0.5)", "valence_spin_splitting_meV": 0, "valence_spin_splitting_coefficient_α_eV_Å": 0, "conduction_spin_splitting_meV": 0, "conduction_spin_splitting_coefficient_α_eV_Å": 0}, "ground_state": {"method": "r²SCAN+rVV10", "program": "dft", "energy_above_hull_meV_per_atom": 197, "magnetic_order": "none"}, "notes_on_the_results": {"notes": ["Without the coupling, neither edge is a threefold level that lies clear of the other bands, so no split-off energy is given.", "The remaining notes are on the crystal's structure and ground state.", "Its volume ends 7% smaller than in the measured structure from which it began. The calculation leaves out thermal and zero-point expansion."]}, "run_times": {"this_property": ["r²SCAN single point, 2 runs (72 atoms): 18 s (16 k-points) and 44 s (64 k-points) on 16 vCPUs (Intel Xeon).", "r²SCAN single point with band energies, 2 runs (72 atoms, 16 k-points): 18 s (bands at 56 k-points) and 41 s (bands at 58 k-points) on 16 vCPUs.", "r²SCAN+SOC single point with band energies (72 atoms, 16 k-points, with a search for the band edges over many further k-points): 45 s on 16 vCPUs (Intel Xeon).", "Together these used 44 vCPU-minutes."]}}